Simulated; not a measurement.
{"formula": "Ta2O5", "space_group": "C2/c", "property": "shifts of the vibrations at Γ with pressure", "method": {"name": "harmonic modes at Γ, from force constants by perturbation theory in r²SCAN, in cells with 2% less and more volume, with the shape and atoms relaxed", "program": "The DFT code, with our own scripts for the modes and their slopes", "known_error": "In our tests on 14 insulators without moments, half of 62 measured slopes, all under 10 cm⁻¹ per GPa, were met within 0.4, and nine in ten within 1.1."}, "notes": ["A Grüneisen parameter is −d ln ν/d ln V, and a slope is that times the frequency over the bulk modulus, both at zero pressure and 0 K.", "In our tests, two codes' Grüneisen parameters differed by up to 0.15 for lines above 170 cm⁻¹, and mostly by up to 0.4 for those from 90 to 150, and none under 90 was compared. For a line near 90 cm⁻¹ that pressure softens fast, they were −5.9 and −4.4.", "Polar modes are taken at their transverse frequencies.", "The cell's angles change too, so the axes' changes needn't add up to the volume's.", "The values leave out spin–orbit coupling.", "The remaining notes are on the crystal's structure and ground state.", "In a wide-gap oxide of Ti, V, Nb, Ta, Mo or W, the gap in r²SCAN is typically 0 to 15% below the measured edge of absorption, by our tests."], "structure": {"cell": {"a": 12.82, "b": 4.867, "c": 5.534, "beta": 103.83}, "sites": [["Ta", "8f", 0.1402, 0.2463, 0.2654], ["O", "4e", 0, 0.1031, 0.25], ["O", "8f", 0.1102, 0.4453, 0.9751], ["O", "8f", 0.2049, 0.0706, 0.6275]], "relaxed_in": "r²SCAN", "starting_structure": "a calculated one from the Open Quantum Materials Database"}, "values": {"highest_mode_slope_cm-1_per_GPa": 2.4, "highest_mode_gruneisen_parameter": 0.33, "least_gruneisen_parameter_of_modes_from_50_cm-1": -0.9, "modes": [{"frequency_cm-1": 85, "symmetry": "Ag", "allowed_in": "Raman", "gruneisen_parameter": 0.4, "slope_cm-1_per_GPa": 0.3, "kinetic_energy_and_motion": "Ta 92%"}, {"frequency_cm-1": 155, "symmetry": "Au", "allowed_in": "infrared", "gruneisen_parameter": -0.9, "slope_cm-1_per_GPa": -1.1, "kinetic_energy_and_motion": "Ta 85%"}, {"frequency_cm-1": 233, "symmetry": "Ag", "allowed_in": "Raman", "gruneisen_parameter": 1.21, "slope_cm-1_per_GPa": 2.2, "kinetic_energy_and_motion": "O 54%, Ta 46%"}, {"frequency_cm-1": 315, "symmetry": "Ag", "allowed_in": "Raman", "gruneisen_parameter": -0.04, "slope_cm-1_per_GPa": -0.1, "kinetic_energy_and_motion": "O 95%"}, {"frequency_cm-1": 378, "symmetry": "Ag", "allowed_in": "Raman", "gruneisen_parameter": 1.8, "slope_cm-1_per_GPa": 5.3, "kinetic_energy_and_motion": "O 86%"}, {"frequency_cm-1": 447, "symmetry": "Ag", "allowed_in": "Raman", "gruneisen_parameter": 0.75, "slope_cm-1_per_GPa": 2.6, "kinetic_energy_and_motion": "O 97%"}, {"frequency_cm-1": 474, "symmetry": "Ag", "allowed_in": "Raman", "gruneisen_parameter": 1.04, "slope_cm-1_per_GPa": 3.8, "kinetic_energy_and_motion": "O 91%; stretches Ta–O"}, {"frequency_cm-1": 593, "symmetry": "Ag", "allowed_in": "Raman", "gruneisen_parameter": 1.28, "slope_cm-1_per_GPa": 5.9, "kinetic_energy_and_motion": "O 96%; stretches Ta–O"}, {"frequency_cm-1": 712, "symmetry": "Ag", "allowed_in": "Raman", "gruneisen_parameter": 0.54, "slope_cm-1_per_GPa": 3.0, "kinetic_energy_and_motion": "O 95%; stretches Ta–O"}, {"frequency_cm-1": 958, "symmetry": "Bg", "allowed_in": "Raman", "gruneisen_parameter": 0.33, "slope_cm-1_per_GPa": 2.4, "kinetic_energy_and_motion": "O 99%; stretches Ta–O"}], "other_modes_as_cm-1_and_gruneisen_parameter": [[88, 1.5], [99, 0.0], [147, -0.6], [183, 0.64], [197, -0.29], [206, 0.33], [221, -0.06], [221, -0.26], [227, 0.41], [247, 0.35], [258, 0.24], [288, 1.06], [298, 0.15], [318, 1.38], [319, 0.09], [382, 0.86], [409, 0.68], [444, 0.18], [446, 1.56], [455, 1.32], [456, 0.66], [467, 1.11], [483, 1.12], [496, 1.4]], "bulk_modulus_GPa": 129, "percent_change_of_axes_for_1_percent_of_volume": {"a": 0.21, "b": 0.35, "c": 0.31}}, "ground_state": {"method": "r²SCAN", "program": "dft", "energy_above_hull_meV_per_atom": 0, "magnetic_order": "none"}, "notes_on_the_results": {"notes": ["5 more frequencies, from 569 to 920 cm⁻¹, aren't listed.", "A separate calculation of its harmonic spectrum, by frozen waves, found no imaginary mode at its own wavevectors."]}, "run_times": {"this_property": ["r²SCAN relaxation in a fixed cell, 9 runs (14 atoms, 240 k-points): from 15 s (2 steps) to 49 s (7 steps) on 16 vCPUs, summing to 3.8 min.", "r²SCAN DFPT Γ-point phonons with their ground state, 3 runs (14 atoms, 60 k-points): 82 s to 3.2 min each on 16 vCPUs, summing to 7.1 min.", "Together these used 2.9 vCPU-hours."]}}